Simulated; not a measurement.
{"formula": "C5H7N3", "space_group": "P2_12_12_1", "property": "spin–orbit splittings at the band edges", "method": {"name": "r²SCAN with spin–orbit coupling", "program": "dft", "known_error": "In our tests on 11 semiconductors with no atom heavier than tellurium, r²SCAN's split-off energies were typically 5% under the measured ones (in Carrier and Wei, arXiv:cond-mat/0403409), while its gaps are usually too narrow, and its spin splittings have had only one test against measurement (Sakano et al., arXiv:1205.3005)."}, "notes": ["The bands, and so the gap, were made self-consistent with spin–orbit coupling, with no atom moved.", "Coordinates of k are in the reciprocal axes of the conventional cell.", "The remaining notes are on the crystal's structure and ground state.", "In a crystal of molecules, the gap in r²SCAN+rVV10 was typically 35 to 45% narrower than by G₀W₀ in our tests."], "structure": {"cell": {"a": 5.552, "b": 7.121, "c": 12.466}, "sites": [["C", "4a", 0.0335, 0.0402, 0.3589], ["C", "4a", 0.0602, 0.5478, 0.9523], ["C", "4a", 0.1213, 0.5899, 0.0571], ["C", "4a", 0.205, 0.0856, 0.9952], ["C", "4a", 0.2492, 0.9459, 0.3872], ["H", "4a", 0.0594, 0.6723, 0.6668], ["H", "4a", 0.0378, 0.1544, 0.0179], ["H", "4a", 0.0843, 0.0385, 0.7407], ["H", "4a", 0.1065, 0.0585, 0.1971], ["H", "4a", 0.1575, 0.6663, 0.2611], ["H", "4a", 0.1825, 0.5859, 0.8877], ["H", "4a", 0.2106, 0.3389, 0.5743], ["N", "4a", 0.022, 0.574, 0.2455], ["N", "4a", 0.1002, 0.1217, 0.8066], ["N", "4a", 0.1455, 0.9623, 0.5754]], "relaxed_in": "r²SCAN+rVV10", "starting_structure": "a measured one from the Crystallography Open Database"}, "values": {"r²SCAN_gap_without_the_coupling_eV": 3.52, "r²SCAN_gap_with_the_coupling_eV": 3.51, "valence_top_at": "Γ", "conduction_bottom_at": "zone-boundary point k = (0.5, 0, 0)", "valence_spin_splitting_meV": 0, "valence_spin_splitting_coefficient_α_eV_Å": "under 0.05", "conduction_spin_splitting_meV": 0}, "ground_state": {"method": "r²SCAN+rVV10", "program": "dft", "energy_above_hull_meV_per_atom": 127, "magnetic_order": "none"}, "notes_on_the_results": {"notes": ["Without the coupling, neither edge is a threefold level that lies clear of the other bands, so no split-off energy is given.", "Spins at the valence edge: the band's two branches lie within 1 meV of each other. Near Γ they have no splitting that is linear in k, or one with a coefficient under 0.05 eV Å.", "Spins at the conduction edge: the band's two branches lie within 1 meV of each other. At the zone-boundary point k = (0.5, 0, 0) the level is fourfold, or nearly, so no one linear coefficient describes it."]}, "run_times": {"this_property": ["r²SCAN single point (60 atoms, 24 k-points): 20 s on 4 vCPUs (AMD EPYC 9R45).", "r²SCAN single point (60 atoms, 80 k-points): 19 s on 16 vCPUs (Intel Xeon).", "r²SCAN single point with band energies, 2 runs (60 atoms, 24 k-points): 9 s (bands at 8 k-points) and 25 s (bands at 61 k-points) on 16 vCPUs (Intel Xeon).", "r²SCAN+SOC single point with band energies (60 atoms, 24 k-points, with a search for the band edges over many further k-points): 2.0 min on 16 vCPUs (Intel Xeon).", "Together these used 48 vCPU-minutes."]}}